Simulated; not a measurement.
{"formula": "LaNiC2", "space_group": "Amm2", "property": "relaxed structure and ground state", "method": {"name": "HSEsol", "program": "dft", "in_general": "The crystal is relaxed with density functional theory in a plane-wave PAW code, using HSEsol, a hybrid of PBEsol with a quarter of exact exchange at short range, with spin. DFT starts from a learned potential's guess (PET-MAD or PET-OMat) where that lies near the starting structure, and from the starting structure too where the guess goes far. A few collinear magnetic orders are tried wherever a moment survives, and the relaxation keeps the starting symmetry unless such an order lowers it. All this is at 0 K, for perfectly ordered crystals, without zero-point energy, spin–orbit coupling, a Hubbard U or long-range dispersion forces. Here r²SCAN relaxes each crystal first and searches its magnetic orders. HSEsol then relaxes it again on a coarser k-mesh, and its energy is corrected to the usual mesh by the change that r²SCAN shows between the two. In HSE06, where we tested it, that leaves an error of about 2 meV per atom in an insulator, and up to 20 in a metal. Where both functionals give a crystal no moments and a gap of over 0.15 eV, and r²SCAN shows that the coarser mesh displaces its structure, that is corrected in the same way.", "caveats": ["Elemental Ni's magnetic order and energy are in doubt, since its d orbitals have several states. In our tests in HSE06, a ferromagnet of lower symmetry lay 0.05 eV per atom below the cubic one that was compared.", "HSEsol keeps HSE06's screening length, which HSE06's authors chose partly by its agreement with 13 solids' measured band gaps."]}, "notes": ["HSEsol began from r²SCAN's result, and ran on a coarser k-mesh. Its energy is corrected to the usual mesh by the change that r²SCAN shows between the two, which in a metal leaves it uncertain by 5 to 20 meV per atom.", "Elemental Ni's magnetic order and energy are in doubt, since its d orbitals have several states. In our tests in HSE06, a ferromagnet of lower symmetry lay 0.05 eV per atom below the cubic one that was compared."], "values": {"volume_Å3_per_atom": 13.45, "density_g_per_cm3": 6.84, "formation_energy_eV_per_atom": -0.331, "band_gap_eV": 0.0, "magnetic_order": "none"}, "structure": {"cell": {"a": 3.935, "b": 4.5, "c": 6.077}, "sites": [["La", "2a", 0, 0, 0], ["Ni", "2b", 0.5, 0, 0.3921], ["C", "4e", 0.5, 0.1498, 0.6979]], "relaxed_in": "HSEsol", "starting_structure": "a calculated one from the Materials Project", "before_relaxation": {"space_group": "Amm2", "cell": {"a": 3.997, "b": 4.539, "c": 6.119}, "sites": [["La", "2a", 0, 0, 0], ["Ni", "2b", 0.5, 0, 0.389], ["C", "4e", 0.5, 0.1496, 0.6991]]}}, "notes_on_the_results": {"notes": ["Relaxed LaNiC₂: space group Amm2, 4 atoms in the primitive cell, 13.45 Å³ per atom, 6.84 g/cm³", "Neighbours: La has 8 C (4 at 2.77 and 4 at 2.79 Å), 6 Ni (4 at 3.06 and 2 at 3.09 Å) and 4 La at 3.78 Å [4 more C at 3.72 Å]. Ni has 4 C (2 at 1.97 and 2 at 1.98 Å) and 6 La (4 at 3.06 and 2 at 3.09 Å). C has 1 C at 1.35 Å, 2 Ni at 1.97 and 1.98 Å and 4 La (2 at 2.77 and 2 at 2.79 Å). The shortest Ni–Ni distance is 3.78 Å.", "Formation energy: −0.331 eV per atom, from double hcp La (space group P6_3/mmc), ferromagnetic fcc Ni (space group Fm-3m) and graphite (space group P6_3/mmc).", "Magnetism: no moments. No lower state with moments came from a search in r²SCAN, or from a start with high spins in HSEsol.", "r²SCAN had relaxed the crystal to 13.91 Å³ per atom.", "Band gap (HSEsol): none, so it is a metal."]}, "run_times": {"this_calculation": ["r²SCAN single point, 11 runs: from 5 s (4 atoms, 576 k-points, light settings) to 18 s (4 atoms, 4,032 k-points) on 4 vCPUs (AMD EPYC), summing to 2.1 min.", "r²SCAN relaxation, 2 runs (4 atoms): 11 s (640 k-points, spin-polarised, 6 steps) and 15 s (4,032 k-points, 5 steps) on 16 vCPUs (AMD EPYC).", "HSEsol single point, 3 runs (4 atoms, 384 k-points): from 65 s to 97 s (both of those: spin-polarised) on 16 vCPUs (AMD EPYC), summing to 4.1 min.", "HSEsol relaxation (4 atoms, 384 k-points, 6 steps): 5.8 min on 16 vCPUs (Intel Xeon).", "Together these used 2.9 vCPU-hours."]}}